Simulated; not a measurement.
{"title": "Co-reactant's ligand exchange, on α-cristobalite SiO₂(101) with 4.9 single silanols per nm²: first GaEt₃ binds at O–H and loses Et as C₂H₆; and in this step N₂H₄ replaces the grafted group's Et with NHNH₂, releasing C₂H₆", "sort": "co-reactant's ligand exchange", "process": "Steps of this sort occur in a co-reactant's half-cycle of atomic layer deposition. These molecules and this surface are one of many combinations that were calculated for comparison, and need not be a working process.", "equation": "O–GaEt₂* + N₂H₄ → O–GaEt(NHNH₂)* + C₂H₆", "notation": "A star marks what is bound to the surface. The atoms before a grafted atom count the surface's hydrogens that its ligands have taken, and it may be bonded to more. Et is ethyl.", "surface": "α-cristobalite SiO₂(101) with 4.9 single silanols per nm², carrying the product of O–H* + GaEt₃ → O–GaEt₂* + C₂H₆. Its Ga atom is bonded to one O and one OH of the face's own", "molecules": ["GaEt₃, triethylgallium (TEGa)", "N₂H₄, hydrazine", "C₂H₆, ethane"], "series": [{"series": "on several surfaces: first GaEt₃ binds at X–H and loses Et as C₂H₆; and in this step N₂H₄ replaces the grafted group's Et with NHNH₂, releasing C₂H₆", "what_changes": "the surface", "here": "α-cristobalite SiO₂(101) with 4.9 single silanols per nm²"}, {"series": "on α-cristobalite SiO₂(101) with 4.9 single silanols per nm²: first MEt₃ binds at O–H and loses Et as C₂H₆; and in this step N₂H₄ replaces the grafted group's Et with NHNH₂, releasing C₂H₆", "what_changes": "the central atom M", "here": "Ga"}, {"series": "on α-cristobalite SiO₂(101) with 4.9 single silanols per nm²: first GaL₃ binds at O–H and loses L as HL; and in this step N₂H₄ replaces the grafted group's L with NHNH₂, releasing HL", "what_changes": "the ligand L", "here": "Et"}, {"series": "on α-cristobalite SiO₂(101) with 4.9 single silanols per nm²: first GaEt₃ binds at O–H and loses Et as C₂H₆; and in this step HY replaces the grafted group's Et with Y, releasing C₂H₆", "what_changes": "the molecule HY", "here": "N₂H₄"}], "method": {"slab": "The slab was cut from the bulk crystal, with two sheets of tetrahedra. Its lowest layers are held at the bulk's places, and their cut bonds are capped with H. Its top was annealed with the learned potential PET-MAD-S 1.6, and r²SCAN+rVV10 then chose among several forms. The cell has r²SCAN+rVV10's own lattice constants. For this record DFT relaxed all but the 40 held atoms of the slab's 126 (GaSi₃₂C₄H₂₅O₆₄), in a periodic cell of 12.86 by 12.86 Å at 99° (1.63 nm²) that is 25 Å high. Any DFT that went into making the slab beforehand, as for its lattice constants, was done in our DFT code, another plane-wave PAW code.", "dft": "Plane-wave PAW DFT in VASP 6.6.1, with a cutoff of 500 eV, the Γ point alone, Gaussian smearing of 0.01 eV and a dipole correction. Each gas is one molecule in a box, at the same cutoff. The PAW datasets are VASP's C_GW_new, Ga_d, H_GW, N_GW_new, O_GW_new and Si, whose projectors are applied in real space on slabs. Structures were converged on r²SCAN+rVV10's own forces, to 0.03 eV/Å unless a doubt says otherwise, by our optimiser, in which a learned potential only chooses the next point, or for some of this step's minima by a preconditioned L-BFGS on DFT's forces alone. Each energy is then a single point from a fresh start, with its total moment held at a whole number. Where a closed shell on a slab had orbitals that polarise easily, or a narrow gap, a start with opposed moments was tried too, and a triplet if that won, if the gap was narrow or, in r²SCAN+rVV10, if one atom had filled and empty levels close together. A molecule with a small gap was tried at other total moments. Other methods began from r²SCAN+rVV10's moments, and on a slab kept an open shell's total. The lowest state is given, and that search can miss a lower one. The values in HSE06-D3(BJ), rev-vdW-DF2 and RPBE are such single points on r²SCAN+rVV10's structures, and not those methods' own minima or saddles. RPBE has no dispersion term, so can put a state that dispersion binds, as it does a large adsorbed molecule, far too high. Short launches in RPBE start each run, seed its spins, and print the charges of r²SCAN+rVV10's orbitals, which they then hold still. Their energies and forces, of which VASP can warn, aren't used.", "search": "Paths were searched with the potential PET-MAD (PET-MAD-S 1.6, learned from r²SCAN without spin), with D3(BJ) added. From 6 choices of reacting atoms it relaxed 208 poses with the bonds half made, tried to climb from 32 of them to saddles, and drove the bonds from 20 other starts, and found 38 paths, repeats included. The choices were of these sorts: at the grafted Ga, with the molecule's hydrogen going straight to the Et; at the grafted Ga, with the molecule's proton passed on by an OH bonded to one Si; at the grafted Ga, with the molecule's proton passed on by an OH bonded to one Ga and one Si. A second learned potential made 172 further searches for saddles and relaxed 200 poses of the adsorbed gas. 9 of the lowest paths were then tried in DFT. The record gives one that runs downhill from the gas if there is one, and otherwise the lowest, preferring those without side reactions. Each saddle has a negative curvature in DFT, and was followed down on both sides. A lower path, or another reaction altogether, may exist. Any barrier between the gas and the path's start wasn't searched for in DFT. For the product, DFT also began from a like step's form, with this step's elements put in and relaxed on a learned potential.", "clusters": "A value “on a cluster” is the slab's in HSE06-D3(BJ), plus the named method's less HSE06-D3(BJ)'s on C3H21GaN2O3Si2, which is cut from each structure around the reacting atoms, with H on its 8 cut bonds. A gas is its own cluster. Those runs are PySCF's, all-electron and scalar-relativistic (X2C), with density fitting and no counterpoise correction. The functionals are in x2c-TZVPPall with added diffuse functions, and the VV10 and rVV10 terms are evaluated on densities that were converged without them. Whatever the cluster leaves out, such as most of a molecule's binding by dispersion, stays the hybrid's. As a test of the cut, the change from r²SCAN+rVV10 to HSE06-D3(BJ) in the barrier differs by 0.00 eV between cluster and slab, or 0% of that value. In six other cases, ωB97M-V's values on a cluster lay a mean 0.07 eV (6%) from its values on the whole slab in our DFT code, mostly binding more, and 0.19 eV (25%) for one adsorption.", "zero_point_terms": "They are harmonic, from the vibrations of 15 atoms at and around the reacting bonds, with all the others held. Each is for r²SCAN+rVV10's own states, and needn't suit a method whose value is between others. None is given for a value whose free molecule isn't wholly among those atoms. DFT's are from central differences of 0.03 Å, which soften the turning of an X–H, so that a free H₂'s or HF's reads up to about 200i cm⁻¹. "}, "known_errors": ["This sort of step missed our check against measurements. Against 4 measured apparent activation energies, of silanes with silica's OH and of water with Al–CH₃, with zero-point terms added, r²SCAN+rVV10 was off by 0.27 eV on average (31% of their mean size), and too low in 2. On the same structures the error was 0.26 eV (30%) in HSE06-D3(BJ), 0.28 eV (33%) in rev-vdW-DF2, 0.48 eV (56%) in RPBE. Of 5 differences over 0.3 eV between those cases, r²SCAN+rVV10 had the right sign in 3, and was off by 0.45 eV (55%) on average. One reference was measured in supercritical CO₂, and one is our slope through two measured rates. No barrier of a metal precursor, or on a nitride, was checked. As a rough test of energies, one molecule's ligand exchanges in r²SCAN+rVV10 released this share of a whole cycle's measured heat, which includes the film's condensation: 72% for Al₂O₃. These checks, and any counts of repeated searches, are from calculations in our DFT code, another code. On our DFT code's structures for 81 cases, VASP's barriers and energies differed from that code's by a mean 0.016 eV in r²SCAN+rVV10 (1.4% of their mean size), by 0.009 eV or less in HSE06-D3(BJ) and RPBE (under 1%), and by 0.031 eV in rev-vdW-DF2 (3%). In the 38 quickest of 64 cases that were repeated whole, r²SCAN+rVV10's values differed by a median 0.013 eV (1%). But three of those searches ended with another path or site, and had values up to fourfold, or 1.5 eV, apart.", "In 97 random steps of this kind, searched with one potential, a second search with twice the tries found a path more than 0.1 eV lower, or one with no barrier, in 16, where barriers averaged 0.9 eV. Three slower ones hadn't ended, and neither search can find a mechanism that wasn't among its routes.", "In our DFT code, a finer k-mesh moved barriers and reaction energies by under 0.01 eV on average (under 1%), and by 0.17 eV at most.", "Energies are electronic ones, extrapolated to no smearing, with no zero-point, thermal or entropy terms and no spin–orbit coupling. They hold for this slab and coverage, and the slab's size wasn't varied for this case."], "reacting_bonds": {"site_and_mechanism": "at the grafted Ga, with the molecule's proton passed on by an OH bonded to one Si", "bonds_to_form": ["Ga112–N127", "H129–O105", "H109–C121"], "bonds_to_break": ["N127–H129", "O105–H109", "Ga112–C121"]}, "outcome": "Two saddles were found on the path.", "values": [{"quantity": "barrier", "definition": "The energy of saddle 1 less that of the adsorbed complex. It's the path's largest rise from a minimum to a later saddle. The path itself starts 0.16 eV above the latter, and no barrier between those two was calculated.", "eV": {"r²SCAN+rVV10": 1.14, "HSE06-D3(BJ)": 1.27, "rev-vdW-DF2": 1.13, "RPBE": 1.3, "ωB97M-V on a cluster": 1.35}, "agreement": "The slab's 3 methods with dispersion span 0.14 eV, or 12% of r²SCAN+rVV10's value.", "zero_point_term_to_add_eV": {"r²SCAN+rVV10": -0.12}}, {"quantity": "saddle's energy from the gas", "definition": "The energy of saddle 1 less that of the reactants apart. It's negative where the saddle lies below the gas's level.", "eV": {"r²SCAN+rVV10": -0.04, "HSE06-D3(BJ)": 0.11, "rev-vdW-DF2": 0.05, "RPBE": 0.6, "ωB97M-V on a cluster": 0.24}, "agreement": "The slab's 3 methods with dispersion disagree on the sign, and span 0.15 eV. RPBE, without dispersion, has the opposite sign to r²SCAN+rVV10. ωB97M-V on a cluster has the opposite sign to r²SCAN+rVV10."}, {"quantity": "reverse barrier", "definition": "The energy of saddle 1 less that of the path's end. It's the largest such rise on the way back from the path's end.", "eV": {"r²SCAN+rVV10": 0.94, "HSE06-D3(BJ)": 0.96, "rev-vdW-DF2": 0.94, "RPBE": 1.06, "ωB97M-V on a cluster": 1.03}, "agreement": "The slab's 3 methods with dispersion span 0.02 eV, or 2% of r²SCAN+rVV10's value.", "zero_point_term_to_add_eV": {"r²SCAN+rVV10": -0.02}}, {"quantity": "adsorption energy", "definition": "The energy of the adsorbed complex less that of the reactants apart. It's negative where the gas binds. The value includes a change of the surface's own, in which O104–Ga112 parted. Only places near the reacting sites were searched.", "eV": {"r²SCAN+rVV10": -1.18, "HSE06-D3(BJ)": -1.15, "rev-vdW-DF2": -1.08, "RPBE": -0.7, "ωB97M-V on a cluster": -1.11}, "agreement": "The slab's 3 methods with dispersion agree on the sign, and span 0.10 eV, or 8% of r²SCAN+rVV10's value. RPBE, without dispersion, has the same sign as r²SCAN+rVV10."}, {"quantity": "reaction energy", "definition": "The energy of the products apart less that of the reactants apart. It's negative where the step releases energy. The surface after was relaxed from this path's end, and may not be in its lowest form.", "eV": {"r²SCAN+rVV10": -0.67, "HSE06-D3(BJ)": -0.55, "rev-vdW-DF2": -0.61, "RPBE": -0.7, "ωB97M-V on a cluster": -0.5}, "agreement": "The slab's 3 methods with dispersion agree on the sign, and span 0.12 eV, or 18% of r²SCAN+rVV10's value. RPBE, without dispersion, has the same sign as r²SCAN+rVV10."}, {"quantity": "reaction energy to the lowest product found", "definition": "The same equation's energy, to the lowest product found, which DFT relaxed from a form that this or a like step had reached. This case's series take this value. Its route or site, before it relaxed: with the NHNH₂'s far N on a five-fold Si of the face. In it Ga112 is bonded to O98, N127, C121 and O104; N127 is bonded to H130, N128 and Ga112; N128 is bonded to H131, H132, N127 and Si81.", "eV": {"r²SCAN+rVV10": -1.02, "HSE06-D3(BJ)": -0.91, "rev-vdW-DF2": -0.96, "RPBE": -0.74}, "agreement": "The slab's 3 methods with dispersion agree on the sign, and span 0.11 eV, or 11% of r²SCAN+rVV10's value. RPBE, without dispersion, has the same sign as r²SCAN+rVV10."}, {"quantity": "reaction energy before anything leaves", "definition": "The energy of the path's end less that of the reactants apart.", "eV": {"r²SCAN+rVV10": -0.97, "HSE06-D3(BJ)": -0.85, "rev-vdW-DF2": -0.89, "RPBE": -0.45, "ωB97M-V on a cluster": -0.78}, "agreement": "The slab's 3 methods with dispersion agree on the sign, and span 0.12 eV, or 12% of r²SCAN+rVV10's value. RPBE, without dispersion, has the same sign as r²SCAN+rVV10."}, {"quantity": "desorption energy of what leaves", "definition": "The energy of the products apart less that of the path's end. It includes the surface's relaxation afterwards, and no barrier to it was searched for.", "eV": {"r²SCAN+rVV10": 0.3, "HSE06-D3(BJ)": 0.3, "rev-vdW-DF2": 0.27, "RPBE": -0.25, "ωB97M-V on a cluster": 0.28}, "agreement": "The slab's 3 methods with dispersion agree on the sign, and span 0.03 eV, or 10% of r²SCAN+rVV10's value. RPBE, without dispersion, has the opposite sign to r²SCAN+rVV10."}], "rate_constants": {"about": "log₁₀ of rates in s⁻¹ over one saddle at one site, by harmonic transition-state theory. Each takes its method's energies, and r²SCAN+rVV10's quantum vibrations of the atoms that the zero-point terms cover, with those under 50 cm⁻¹ raised to that. The spread is that of the methods with dispersion. It isn't the whole error, since tunnelling, other paths, anharmonic motion and the other atoms' entropy are left out. None is given where a barrier is too low for the theory, or from a molecule that the method binds by under 3kT. They haven't been checked against measurements, and aren't rates of growth or etching.", "tables": [{"of": "From the adsorbed complex over saddle 1. The molecule can desorb instead, so this doesn't rank gases by how readily they react.", "rates": [{"celsius": 100, "log10_per_second": {"r²SCAN+rVV10": -1.1, "HSE06-D3(BJ)": -2.8, "rev-vdW-DF2": -1.0, "RPBE": -3.3, "ωB97M-V on a cluster": -4.0}, "spread_in_decades": 3.0}, {"celsius": 200, "log10_per_second": {"r²SCAN+rVV10": 1.8, "HSE06-D3(BJ)": 0.5, "rev-vdW-DF2": 1.9, "RPBE": 0.1, "ωB97M-V on a cluster": -0.5}, "spread_in_decades": 2.4}, {"celsius": 300, "log10_per_second": {"r²SCAN+rVV10": 3.7, "HSE06-D3(BJ)": 2.6, "rev-vdW-DF2": 3.8, "RPBE": 2.3, "ωB97M-V on a cluster": 1.8}, "spread_in_decades": 2.0}, {"celsius": 400, "log10_per_second": {"r²SCAN+rVV10": 5.1, "HSE06-D3(BJ)": 4.1, "rev-vdW-DF2": 5.2, "RPBE": 3.9, "ωB97M-V on a cluster": 3.5}, "spread_in_decades": 1.7}]}, {"of": "Backwards from the path's end over saddle 1. The molecule can desorb instead, so this doesn't rank gases by how readily they react.", "rates": [{"celsius": 100, "log10_per_second": {"r²SCAN+rVV10": 0.2, "HSE06-D3(BJ)": -0.1, "rev-vdW-DF2": 0.2, "RPBE": null, "ωB97M-V on a cluster": -1.0}, "spread_in_decades": 1.2}, {"celsius": 200, "log10_per_second": {"r²SCAN+rVV10": 2.8, "HSE06-D3(BJ)": 2.5, "rev-vdW-DF2": 2.8, "RPBE": null, "ωB97M-V on a cluster": 1.8}, "spread_in_decades": 1.0}, {"celsius": 300, "log10_per_second": {"r²SCAN+rVV10": 4.5, "HSE06-D3(BJ)": 4.3, "rev-vdW-DF2": 4.5, "RPBE": null, "ωB97M-V on a cluster": 3.7}, "spread_in_decades": 0.8}, {"celsius": 400, "log10_per_second": {"r²SCAN+rVV10": 5.7, "HSE06-D3(BJ)": 5.5, "rev-vdW-DF2": 5.7, "RPBE": null, "ωB97M-V on a cluster": 5.0}, "spread_in_decades": 0.7}]}]}, "notes": ["HSE06-D3(BJ)'s exact exchange is on VASP's coarser grid (PRECFOCK = Fast). "], "states": {"about": "All of these are r²SCAN+rVV10's, unless a key names another method. An atom's number is its place in the cell, and a bonded neighbour is any atom within about 1.3 times the sum of the covalent radii, which at a saddle can be a mere contact. Energies count from the surface before the step, with any arriving gas far away. An imaginary wavenumber is from DFT's curvature along a direction that the optimiser's model gave, so its size is roughly a lower limit. Stiff vibrations are the harmonic ones above 1300 cm⁻¹, of the atoms around the reacting bonds alone. A slab's gap and edges are those of the whole thin slab at its k-points, surface states and underside included, so they aren't the material's own. Where a molecule has no bound empty level, its LUMO is a state of its box. The dipole is the whole cell's, and is positive where its positive end is on top. Bader's charges are from VASP's smooth valence density, in basins that critic2 found, and in tests lay up to 0.23 e from those of our DFT code (about 6% of Si's, and 10% of H's). ", "in_order": [{"state": "the surface before the step", "is": "a minimum", "lengths_Å": {"H109–C121": 2.82, "O105–H109": 0.97, "Ga112–C121": 1.96}, "stiff_vibrations_per_cm": [1451, 3015, 3057, 3581], "bonded_neighbours_Å": {"O105": "H109 0.97, Si82 1.63", "H109": "O105 0.97", "Ga112": "O98 1.90, O104 2.25, C114 1.96, C121 1.96", "C121": "H125 1.10, H126 1.10, C120 1.53, Ga112 1.96"}, "bader_charges_e": {"O105": -1.5, "H109": 0.69, "Ga112": 1.44, "C121": -0.35}, "gap_eV": {"r²SCAN+rVV10": 4.67, "HSE06-D3(BJ)": 5.45}, "band_edges_from_the_vacuum_eV": {"r²SCAN+rVV10": {"highest_filled": -6.14, "lowest_empty": -1.47}, "HSE06-D3(BJ)": {"highest_filled": -6.72, "lowest_empty": -1.28}}, "dipole_e_Å": 0.04}, {"state": "the arriving gas", "is": "a molecule of N₂H₄", "lengths_Å": {"N127–H129": 1.02}, "stiff_vibrations_per_cm": [1319, 1669, 3424, 3526], "bonded_neighbours_Å": {"N127": "H130 1.01, H129 1.02, N128 1.43", "H129": "N127 1.02"}, "bader_charges_e": {"N127": -0.81, "H129": 0.4}, "homo_lumo_gap_eV": {"r²SCAN+rVV10": 5.76, "HSE06-D3(BJ)": 6.31}}, {"state": "the adsorbed complex", "is": "a minimum off the path, the lowest that was found with the gas whole, which may lie at another site", "energy_eV": -1.18, "lengths_Å": {"N127–H129": 1.02, "N127–Ga112": 2.09, "H129–O104": 1.96}, "stiff_vibrations_per_cm": [1350, 1444, 1673, 3009, 3054, 3338, 3427, 3584], "bonded_neighbours_Å": {"O104": "H108 0.96, Si81 1.63", "Ga112": "O98 1.91, C121 1.97, C114 1.98, N127 2.09", "N127": "H130 1.02, H129 1.02, N128 1.44, Ga112 2.09", "H129": "N127 1.02"}, "bader_charges_e": {"O104": -1.46, "Ga112": 1.43, "N127": -0.91, "H129": 0.52, "sum over the atoms from the gas": 0.12}, "gap_eV": {"r²SCAN+rVV10": 4.53, "HSE06-D3(BJ)": 5.27}, "dipole_e_Å": 0.17, "other_bonds_since_the_reactants": "O104–Ga112 parted"}, {"state": "the path's start", "is": "a minimum", "energy_eV": -1.02, "lengths_Å": {"Ga112–N127": 2.08, "H129–O105": 2.72, "H109–C121": 2.61, "N127–H129": 1.02, "O105–H109": 0.96, "Ga112–C121": 1.98}, "other_bonds_since_the_reactants": "O104–Ga112 parted"}, {"state": "saddle 1", "is": "a saddle", "energy_eV": -0.04, "lengths_Å": {"Ga112–N127": 2.06, "H129–O105": 1.83, "H109–C121": 1.31, "N127–H129": 1.03, "O105–H109": 1.37, "Ga112–C121": 2.17}, "angles_deg": {"H129–N127–Ga112": 101, "C121–Ga112–N127": 98, "N127–H129–O105": 146, "H109–O105–H129": 79, "O105–H109–C121": 158, "Ga112–C121–H109": 70}, "imaginary_wavenumber_per_cm": 954, "bonded_neighbours_Å": {"O105": "Si82 1.59", "H109": "C121 1.31", "Ga112": "O98 1.81, C114 1.95, C121 2.17, N127 2.06", "C121": "H125 1.10, H126 1.10, H109 1.31, C120 1.53, Ga112 2.17", "N127": "H130 1.02, H129 1.03, N128 1.45, Ga112 2.06", "H129": "N127 1.03"}, "bader_charges_e": {"O105": -1.5, "H109": 0.38, "Ga112": 1.56, "C121": -0.43, "N127": -0.94, "H129": 0.51}, "gap_eV": {"r²SCAN+rVV10": 5.41, "HSE06-D3(BJ)": 6.13}, "dipole_e_Å": 0.57, "other_bonds_since_the_reactants": "O104–Ga112 parted"}, {"state": "intermediate 1", "is": "a minimum", "energy_eV": -1.01, "lengths_Å": {"Ga112–N127": 1.97, "H129–O105": 1.48, "H109–C121": 1.09, "N127–H129": 1.11, "O105–H109": 3.45, "Ga112–C121": 4.39}}, {"state": "saddle 2", "is": "a saddle", "energy_eV": -0.97, "lengths_Å": {"Ga112–N127": 1.93, "H129–O105": 1.16, "H109–C121": 1.09, "N127–H129": 1.33, "O105–H109": 3.47, "Ga112–C121": 4.37}, "angles_deg": {"H129–N127–Ga112": 122, "C121–Ga112–N127": 47, "N127–H129–O105": 165, "H109–O105–H129": 51, "O105–H109–C121": 120, "Ga112–C121–H109": 58}, "imaginary_wavenumber_per_cm": 211, "bonded_neighbours_Å": {"O105": "H129 1.16, Si82 1.59", "H109": "C121 1.09", "Ga112": "O98 1.82, O104 2.16, N127 1.93, C114 1.95", "C121": "H126 1.09, H109 1.09, H125 1.10, C120 1.52", "N127": "H130 1.02, H129 1.33, N128 1.48, Ga112 1.93", "H129": "O105 1.16, N127 1.33"}, "bader_charges_e": {"O105": -1.51, "H109": -0.04, "Ga112": 1.61, "C121": 0.11, "N127": -0.93, "H129": 0.6}, "gap_eV": {"r²SCAN+rVV10": 4.4, "HSE06-D3(BJ)": 5.33}, "dipole_e_Å": 0.33}, {"state": "the path's end", "is": "a minimum", "energy_eV": -0.97, "lengths_Å": {"Ga112–N127": 1.92, "H129–O105": 1.08, "H109–C121": 1.09, "N127–H129": 1.47, "O105–H109": 3.5, "Ga112–C121": 4.4}, "bonded_neighbours_Å": {"O105": "H129 1.08, Si82 1.60", "H109": "C121 1.09", "Ga112": "O98 1.83, O104 2.19, N127 1.92, C114 1.95", "C121": "H126 1.09, H109 1.09, H125 1.10, C120 1.52", "N127": "H130 1.02, N128 1.49, Ga112 1.92", "H129": "O105 1.08"}, "bader_charges_e": {"O105": -1.51, "H109": 0.0, "Ga112": 1.6, "C121": 0.06, "N127": -0.94, "H129": 0.63}, "gap_eV": {"r²SCAN+rVV10": 4.16, "HSE06-D3(BJ)": 5.08}, "dipole_e_Å": 0.27}, {"state": "the surface after the step", "is": "a minimum", "lengths_Å": {"Ga112–N127": 1.92, "H129–O105": 1.07, "N127–H129": 1.51}, "stiff_vibrations_per_cm": [1352, 1388, 1985, 3458], "bonded_neighbours_Å": {"O105": "H129 1.07, Si82 1.60", "Ga112": "O98 1.83, O104 2.19, N127 1.92, C114 1.95", "N127": "H130 1.02, N128 1.49, Ga112 1.92", "H129": "O105 1.07"}, "bader_charges_e": {"O105": -1.51, "Ga112": 1.6, "N127": -0.91, "H129": 0.64}, "gap_eV": {"r²SCAN+rVV10": 4.13, "HSE06-D3(BJ)": 5.03}, "band_edges_from_the_vacuum_eV": {"r²SCAN+rVV10": {"highest_filled": -5.42, "lowest_empty": -1.3}, "HSE06-D3(BJ)": {"highest_filled": -6.18, "lowest_empty": -1.15}}, "dipole_e_Å": 0.29}, {"state": "the leaving gas", "is": "a molecule of C₂H₆", "lengths_Å": {"H109–C121": 1.09}, "stiff_vibrations_per_cm": [1403, 1495, 1497, 3023, 3089, 3093], "bonded_neighbours_Å": {"H109": "C121 1.09", "C121": "H126 1.09, H109 1.09, H125 1.09, C120 1.52"}, "bader_charges_e": {"H109": -0.03, "C121": 0.1}, "homo_lumo_gap_eV": {"r²SCAN+rVV10": 8.33, "HSE06-D3(BJ)": 8.75}}]}, "structures": {"about": "Positions in Å of the reacting groups and the atoms that hold them, with the vacuum along +z. The slab is periodic in its plane, so two bonded atoms may be printed a cell apart. The minima and saddles are r²SCAN+rVV10's.", "the path's start": "Si82 3.42 2.72 12.79; O98 3.63 -1.48 13.88; O104 6.92 -1.07 14.27; O105 3.19 2.08 14.26; H109 3.92 1.57 14.64; Ga112 3.08 -1.32 15.67; C114 2.33 -2.99 16.43; C120 3.74 0.87 17.55; C121 4.37 -0.12 16.57; H122 4.49 1.42 18.13; H123 3.12 1.62 17.04; H124 3.09 0.36 18.27; H125 5.09 -0.76 17.11; H126 5.00 0.41 15.83; N127 1.43 -0.12 15.26; N128 0.17 -0.60 15.76; H129 1.40 0.02 14.25; H130 1.58 0.80 15.66; H131 0.10 -1.58 15.50; H132 -0.57 -0.10 15.28", "saddle 1": "Si82 3.30 2.73 12.81; O98 3.28 -1.31 13.81; O104 6.86 -1.21 14.15; O105 2.98 2.00 14.18; H109 4.02 1.31 14.76; Ga112 3.92 -0.71 15.39; C114 4.64 -2.03 16.64; C120 4.85 1.74 16.87; C121 5.09 1.12 15.49; H122 5.76 2.21 17.26; H123 4.07 2.50 16.82; H124 4.54 0.99 17.61; H125 5.87 0.36 15.51; H126 5.53 1.86 14.80; N127 2.11 0.10 15.95; N128 1.00 -0.79 15.64; H129 2.09 0.97 15.41; H130 2.05 0.31 16.94; H131 1.30 -1.29 14.80; H132 0.22 -0.21 15.35", "saddle 2": "Si82 3.31 2.79 12.81; O98 3.46 -1.46 13.85; O104 6.66 -1.09 14.14; O105 2.98 2.08 14.19; H109 6.45 2.17 14.37; Ga112 4.74 -1.26 15.13; C114 5.16 -2.78 16.29; C120 6.24 3.72 15.87; C121 6.95 2.51 15.28; H122 6.70 4.05 16.80; H123 6.27 4.56 15.17; H124 5.18 3.51 16.06; H125 6.99 1.67 15.99; H126 7.99 2.75 15.02; N127 4.25 0.53 15.65; N128 3.10 0.18 16.50; H129 3.71 1.39 14.78; H130 4.94 0.97 16.27; H131 2.36 -0.04 15.83; H132 2.78 1.06 16.92", "the path's end": "Si82 3.32 2.79 12.80; O98 3.46 -1.46 13.86; O104 6.67 -1.11 14.14; O105 2.98 2.11 14.20; H109 6.47 2.16 14.39; Ga112 4.73 -1.28 15.15; C114 5.15 -2.82 16.27; C120 6.24 3.71 15.88; C121 6.97 2.51 15.29; H122 6.70 4.05 16.81; H123 6.26 4.55 15.18; H124 5.19 3.49 16.08; H125 7.01 1.67 16.00; H126 8.00 2.76 15.03; N127 4.29 0.52 15.67; N128 3.10 0.16 16.50; H129 3.67 1.47 14.74; H130 4.96 0.91 16.32; H131 2.36 0.02 15.82; H132 2.83 1.01 17.00"}, "run_times": ["search for the lowest product with the learned potential PET-MAD and D3(BJ), 2 runs (132 to 134 atoms): 763 to 920 s each on 16 vCPUs (AMD EPYC).", "first guesses at the step's saddles with the learned potential PET-MAD and D3(BJ), 2 runs (132 to 134 atoms): 637 to 823 s each on 16 vCPUs (AMD EPYC).", "relaxations with a learned potential, and not DFT, 3 runs (124 to 132 atoms): 48 to 82 s each on one shared H100.", "checks of the proposed structures with the learned potential PET-MAD and D3(BJ), 3 runs (132 to 134 atoms): 56 to 509 s each on 8 vCPUs (AMD EPYC, Intel Xeon).", "search for the step's paths with the learned potential PET-MAD and D3(BJ) (132 atoms): 6,988 s on 16 vCPUs (AMD EPYC).", "searches for saddles and their ends with a learned potential, and not DFT, 3 runs (132 atoms): 14 to 454 s each on one shared H100.", "single points of a molecule or a capped cluster in HSE06-D3(BJ), ωB97M-V, r²SCAN+rVV10, in a triple-zeta basis, in PySCF, 4 runs (6 to 26 atoms): 16 to 254 s each on 8 vCPUs (AMD EPYC, Intel Xeon).", "single points of a molecule or a capped cluster in HSE06-D3(BJ), ωB97M-V, r²SCAN+rVV10, in a triple-zeta basis, in PySCF, 4 runs (32 atoms): 213 to 255 s each on 16 vCPUs (AMD EPYC, Intel Xeon)."]}